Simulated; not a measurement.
{"formula": "Al(SeH)Se", "space_group": "Pma2", "property": "orbital make-up of the electronic states", "method": {"name": "r²SCAN+rVV10, with Löwdin's projections of the states", "program": "our DFT code", "known_error": "In our tests on 61 crystals, our DFT code and VASP agreed within 0.05 eV on a centre and 1 point on a share nine times in ten, but another choice of orbitals often changes a share by 10 to 60% of itself, and typically moves a centre by 0.1 eV, or by 0.3 for an early metal's d and 0.7 for a metal's p."}, "notes": ["Our DFT code projects the states on free atoms' orbitals, made orthogonal by Löwdin's method, and our own script averages over energy, so counts and shares are approximate.", "A shell's centre is the mean energy of the middle 80% of its filled states, over all its element's atoms, and its marks are the means around their 10% and 90% points. Its count includes its share of the bonds, so a formally empty shell has one too.", "Energies are from the valence-band top, and states are counted down to −12 eV, or −17 for Al 3p and Se 4p. A shell may have gaps between its marks, so its centre is a mean and needn't be a level. Weight in a distant band can pull a mark far out, and the centre too.", "The shares of the highest filled and the lowest empty state are means over any states that are degenerate with them. Those within 0.3 eV can differ, since a flatter band nearby can outweigh that state.", "The rest of the states lies in shells that aren't named, such as most elements' outer s, or in no orbital, as between the atoms.", "These states are calculated without spin–orbit coupling, which would split Se 4p.", "The remaining notes are on the crystal's structure and ground state.", "The gap in r²SCAN+rVV10 is typically 20 to 30% too narrow, by our tests."], "values": {"filled_shells": {"Al 3p": {"electrons_per_atom": 1.6, "centre_eV": null, "lower_mark_eV": null, "upper_mark_eV": -1.5}, "H 1s": {"electrons_per_atom": 0.7, "centre_eV": -4.99, "lower_mark_eV": -5.6, "upper_mark_eV": -2.8}, "Se 4p": {"electrons_per_atom": 4.5, "centre_eV": -2.36, "lower_mark_eV": -5.1, "upper_mark_eV": -0.5}}, "shares_within_0.3_eV_of_the_valence_band_top_percent": {"Se 4p": 94, "Al 3p": 3, "H 1s": 1, "the rest": 3}, "shares_within_0.3_eV_of_the_conduction_band_bottom_percent": {"Al 3p": 42, "Se 4p": 16, "H 1s": 9, "the rest": 33}, "shares_of_the_highest_filled_state_percent": {"Se 4p": 96, "Al 3p": 1, "the rest": 3}, "shares_of_the_lowest_empty_state_percent": {"Al 3p": 45, "Se 4p": 17, "H 1s": 5, "the rest": 33}}, "structure": {"cell": {"a": 6.122, "b": 5.003, "c": 5.634}, "sites": [["Al", "2a", 0, 0, 0], ["H", "2c", 0.25, 0.038, 0.4495], ["Se", "2c", 0.25, 0.2535, 0.2613], ["Se", "2c", 0.25, 0.7379, 0.7831]], "relaxed_in": "r²SCAN+rVV10", "starting_structure": "a calculated one from the Alexandria database"}, "ground_state": {"method": "r²SCAN+rVV10", "program": "our DFT code", "energy_above_hull_meV_per_atom": 10, "magnetic_order": "none"}, "notes_on_the_results": {"notes": ["Part of Al 3p lies far down, among the s bands, which pull its lower mark down to −13.1 eV, and can pull its centre too, which comes out at −5.56 eV, so neither is given as a value."]}, "run_times": {"this_property": ["Our DFT code, r²SCAN+rVV10 single point with density of states (8 atoms, 100 k-points, 990-point k-mesh for the density of states): 34 s on 16 vCPUs (Intel Xeon)."]}}